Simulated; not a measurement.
{"formula": "La2MgCoAl", "space_group": "P4/mmm", "property": "orbital make-up of the electronic states", "method": {"name": "r²SCAN, with Löwdin's projections of the states", "program": "our DFT code", "known_error": "In our tests on 61 crystals, our DFT code and VASP agreed within 0.05 eV on a centre and 1 point on a share nine times in ten, but another choice of orbitals often changes a share by 10 to 60% of itself, and typically moves a centre by 0.1 eV, or by 0.3 for an early metal's d and 0.7 for a metal's p."}, "notes": ["Our DFT code projects the states on free atoms' orbitals, made orthogonal by Löwdin's method, and our own script averages over energy, so counts and shares are approximate.", "A shell's centre is the mean energy of the middle 80% of its filled states, over all its element's atoms, and its marks are the means around their 10% and 90% points. Its count includes its share of the bonds, so a formally empty shell has one too.", "Energies are from the Fermi level, and states are counted down to −12 eV, or −17 for La 5d and Al 3p. A shell may have gaps between its marks, so its centre is a mean and needn't be a level. Weight in a distant band can pull a mark far out, and the centre too.", "Densities of states are of both spins, and are converged to about 5%, except beside narrow peaks and in dips. Those at the Fermi level are averaged over about 0.1 eV, so beside a steep edge they take in its tail.", "The rest of the states lies in shells that aren't named, such as most elements' outer s, or in no orbital, as between the atoms. Most metals' empty p shells aren't projected on, so their neighbours' counts and shares take in part of that weight.", "The d shell of La is wide enough to take in part of the neighbours' states, so its weight in the filled states and at the Fermi level can be too high.", "The f shell of La is empty in the free atom, so its count is mixed in from other states, and its weight in the filled states and at the Fermi level depends much on the projection.", "The remaining notes are on the crystal's structure and ground state.", "r²SCAN puts the magnetic metals Cr, Fe and Co too low in energy beside many of their compounds, so one that has been made can seem unstable, most of all where that element is among its competing phases."], "caution": "The crystal's structure or ground state is in some doubt; see the notes after the results.", "structure": {"cell": {"a": 5.301, "c": 4.728}, "sites": [["La", "2e", 0, 0.5, 0.5], ["Mg", "1a", 0, 0, 0], ["Co", "1d", 0.5, 0.5, 0.5], ["Al", "1c", 0.5, 0.5, 0]], "relaxed_in": "r²SCAN", "starting_structure": "a calculated one from the Alexandria database"}, "values": {"filled_shells": {"La 5d": {"electrons_per_atom": 2.4, "centre_eV": -1.91, "lower_mark_eV": -3.9, "upper_mark_eV": -0.3}, "La 4f": {"electrons_per_atom": 0.2, "centre_eV": -1.37, "lower_mark_eV": -2.5, "upper_mark_eV": -0.3}, "Co 3d": {"electrons_per_atom": 8.0, "centre_eV": -2.03, "lower_mark_eV": -2.7, "upper_mark_eV": -1.1}, "Al 3p": {"electrons_per_atom": 2.3, "centre_eV": -1.99, "lower_mark_eV": -3.3, "upper_mark_eV": -0.3}}, "states_at_the_fermi_level_per_eV_per_atom": 0.86, "mean_states_per_eV_per_atom_in_ranges_from_the_fermi_level": {"−1.5 to 0 eV": 0.73, "−0.3 to 0 eV": 0.75, "0 to 0.3 eV": 1.03, "0 to 1.5 eV": 0.84}, "shares_at_the_fermi_level_percent": {"La 5d": 49, "Al 3p": 17, "Co 3d": 12, "La 4f": 5, "the rest": 17}, "states_at_the_fermi_level_per_eV_per_atom_of_its_element": {"La 5d": 1.05, "La 4f": 0.099, "Co 3d": 0.52, "Al 3p": 0.74}}, "ground_state": {"method": "r²SCAN", "program": "our DFT code", "energy_above_hull_meV_per_atom": 129, "magnetic_order": "ferromagnetic"}, "notes_on_the_results": {"notes": ["Within 1.5 eV of the Fermi level the density of states, per eV and atom and averaged over about 0.1 eV, is highest (1.09) at +0.10 eV. Within 1.5 eV of the Fermi level it is lowest (0.56) at −0.45 eV.", "The remaining notes are on the crystal's structure and ground state.", "DFT often gives a metal weak moments that the real one lacks, so this one's may not be real."]}, "run_times": {"this_property": ["Our DFT code, r²SCAN single point with density of states (5 atoms, 392 k-points, 2,366-point k-mesh for the density of states, spin-polarised): 27 s on 16 vCPUs (Intel Xeon)."]}}